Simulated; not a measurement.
{"material": "amorphous SiO₂/largely crystalline HfO₂ with an oxide layer of Be, at 10.9×10¹⁴ cations/cm²", "family": "thinner and thicker dipole layers between amorphous silica and largely crystalline hafnia", "design": {"dopant": "Be", "codopant": null, "share": 50, "cations": 12}, "added_cations_1e14_per_cm2": {"Be": 10.88}, "method": "Learned potentials made this structure. NEP89 quenched the two films, and PET-MAD relaxed them, and then, with every mass set to 25 u, melted the middle of the stack at 5000 K, held it at 3200 K for 4.5 ps, cooled it to 1400 K in 9 ps and then to 100 K, and relaxed it. r²SCAN at 500 eV (PAW, Γ point, dipole correction) then relaxed it for up to 12 steps, towards 0.12 eV/Å. Atoms tagged 0 stayed where the potentials put them, and those tagged 2 moved as one body. The undoped stacks' and crystalline oxides' values were calculated beforehand in the DFT code, with the same PAW files. A threshold shift is the vacuum step of a blank, which is the same stack with a layer of HfO₂, less this stack's. The blank's layer has as many cations as this one. What HSE06 adds to the blank is taken from a blank with eight. No cell was tested for whether bonds still join the silica to the hafnia.", "check_against_measurements": "At this dose the method failed its check. With La, Al and Y, mean shifts from the blank were 0.37 V off, where predicting no shift gives 0.29, though the three came out in the measured order. From the stack with no layer, which wasn't the check's zero, they were 0.20 V off. The measured values were interpolated or scaled from other doses, and the other elements and quantities are unchecked at this one. No measured shift was compared for Be.", "limits": "There is no silicon channel, gate metal or fixed charge, and the layer was put at the interface by hand. The potentials have no explicit long-range electrostatics. PET-MAD's energies favour large dipoles more than r²SCAN's do, so it probably exaggerates differences between layers. The slab's free faces can set its gap. The melt's height is fixed by an assumed volume for each oxide, which the added thickness mostly repeats.", "note": "This is one small glass. Its step scatters from glass to glass by 0.6 to 1.2 V, depending on the layer, so only the mean of many is a prediction. A state's shares are as the DFT code divides it among the atoms, and another division would give other shares.", "zero_of_the_shifts": "The blank only adds HfO₂ to HfO₂, which should shift nothing, yet its vacuum step lies 0.41 ± 0.05 V from that of the stack with no layer, for an unknown cause. So the zero of these shifts is unsure by about that much, and those from the blank were mostly more negative than the measured ones. This layer's mean shift is negative from the blank and positive from the stack with no layer, so the calculation doesn't show which way it moves a threshold.", "threshold_shift_of_all_cells_V": {"mean": -0.054, "standard_error": 0.084, "cells": 128, "mean_from_the_stack_with_no_layer": 0.356}, "r2SCAN": {"vacuum_step_hafnia_less_silica_eV": -2.234, "slab_gap_eV": 4.028, "highest_filled_state_shares": {"Si": 0.01, "O": 0.93, "Hf": 0.03, "Be": 0.03}, "lowest_empty_state_shares": {"Si": 0.0, "O": 0.39, "Hf": 0.61, "Be": 0.0}, "threshold_shift_V": 0.547, "largest_force_left_eV_per_angstrom": 0.102, "dopants": {"Be": {"effective_coordination_number": 3.12, "oxygen_bond_angstrom": 1.561, "share_of_its_oxygens_on_Si": 0.58, "share_of_its_oxygens_on_Hf": 0.38}}, "Si_O_Si_bridges": 41, "oxygens_on_one_Si": 14, "O_O_bonds": 0}, "structure_from_the_learned_potentials": {"cell_angstrom": [10.5, 10.5, 28.0], "elements": "Si O Si O O O O O O Si O O O O Si Si O Si O Si O O O O Si O Si Si O O Si O O Si Si Si O O O Si O Si O O O Si Si Si Si O O O O O O O O O O O Si Si O O Si O O Si O O O O Hf O O O O O O O O O O O Hf Hf Hf O Hf O O O O O Hf Hf O O Hf O Hf O O O Hf O O O O Hf Hf O O Hf O O O O Hf Hf O O Hf Hf O O Hf O O Hf O O O Hf Hf O O O Hf O Hf O Hf O O O Be O O Be Be O Be O Be Be O Be O Be O O O Be Be O Be Be", "tags": "111010101100101011100001100001100000100110101101111001101110001000011100111121222112111212221112212122221211222122212111211211122111122112212222111111111111111111111111", "positions_angstrom": [[4.124, 9.864, 11.528], [10.472, 0.877, 10.139], [1.812, 10.476, 13.574], [9.895, 1.526, 6.156], [6.236, 2.464, 12.226], [2.95, 8.216, 5.434], [0.447, 0.166, 12.723], [3.954, 6.67, 8.859], [8.651, 1.133, 12.029], [8.851, 8.685, 15.226], [7.539, 0.433, 5.388], [5.524, 9.154, 5.359], [1.49, 7.193, 11.858], [8.316, 4.594, 7.8], [6.755, 8.863, 10.701], [4.426, 3.384, 8.682], [3.497, 3.215, 12.562], [7.279, 4.302, 9.049], [1.103, 3.386, 12.712], [0.412, 2.685, 6.699], [1.203, 8.597, 7.345], [1.874, 0.763, 8.324], [1.94, 2.366, 6.283], [7.344, 5.587, 10.051], [8.188, 6.261, 11.252], [10.326, 4.081, 6.134], [7.068, 9.426, 5.829], [8.041, 10.284, 8.429], [0.317, 2.795, 8.328], [5.933, 8.064, 9.579], [2.294, 2.983, 13.799], [9.375, 7.399, 7.38], [2.1, 6.208, 6.928], [9.219, 7.242, 5.762], [4.06, 9.236, 6.089], [2.875, 1.327, 7.134], [2.397, 5.829, 17.075], [3.12, 4.274, 8.354], [8.546, 5.795, 5.437], [7.816, 2.518, 11.674], [7.843, 7.869, 11.338], [1.636, 7.568, 6.156], [9.831, 4.35, 14.567], [5.764, 4.244, 8.329], [7.679, 3.052, 10.101], [4.724, 2.446, 11.647], [8.265, 1.59, 6.265], [4.42, 8.19, 9.061], [0.622, 6.836, 10.582], [4.644, 3.238, 10.273], [7.523, 10.091, 9.947], [0.289, 7.352, 5.229], [3.415, 0.221, 6.09], [9.766, 6.023, 11.034], [3.633, 9.077, 10.197], [9.588, 9.929, 8.093], [7.653, 5.786, 12.724], [4.243, 0.953, 11.345], [8.696, 7.409, 14.325], [7.849, 1.303, 7.843], [10.303, 8.498, 8.143], [2.657, 5.803, 8.403], [1.493, 5.923, 9.533], [7.112, 9.356, 7.461], [8.732, 4.411, 6.256], [4.313, 8.902, 7.64], [8.168, 8.371, 5.228], [1.019, 1.727, 9.331], [9.757, 8.47, 16.606], [0.067, 8.096, 9.689], [4.19, 2.051, 7.779], [7.878, 3.098, 5.763], [4.176, 10.205, 17.198], [4.556, 9.279, 15.367], [1.0, 6.64, 14.486], [9.023, 3.009, 16.73], [0.726, 4.271, 22.771], [3.849, 3.333, 18.363], [4.228, 4.271, 22.771], [0.727, 9.52, 22.772], [9.479, 1.862, 20.762], [4.223, 0.789, 19.066], [4.611, 5.298, 15.204], [7.728, 9.519, 22.771], [7.558, 10.049, 17.57], [4.302, 4.942, 17.173], [6.204, 7.263, 18.7], [4.229, 9.52, 22.772], [2.294, 7.12, 18.649], [5.978, 9.837, 20.952], [5.976, 1.864, 20.762], [9.479, 9.836, 20.951], [7.948, 8.42, 18.69], [3.333, 7.392, 13.878], [0.751, 5.322, 15.729], [2.477, 8.369, 22.342], [4.224, 7.079, 22.709], [8.65, 3.562, 12.615], [9.479, 3.12, 22.344], [9.603, 5.76, 17.015], [4.228, 5.704, 21.241], [7.73, 4.27, 22.772], [7.73, 7.078, 22.712], [4.229, 1.83, 22.719], [9.574, 7.12, 18.519], [2.477, 4.589, 20.953], [2.763, 8.787, 17.58], [9.233, 10.045, 14.56], [9.479, 4.584, 20.949], [5.978, 3.119, 22.345], [9.479, 8.369, 22.343], [9.437, 0.416, 17.346], [0.728, 7.078, 22.716], [4.229, 0.458, 21.246], [2.472, 7.115, 20.758], [4.276, 6.223, 18.94], [0.729, 1.829, 22.718], [2.387, 0.818, 17.059], [7.824, 4.578, 17.224], [0.798, 9.881, 17.32], [2.48, 1.867, 20.764], [5.564, 8.989, 18.044], [9.484, 2.077, 18.574], [2.478, 3.121, 22.346], [0.766, 0.589, 19.091], [0.704, 5.979, 19.183], [2.313, 2.064, 18.67], [5.979, 4.587, 20.954], [5.979, 7.113, 20.76], [5.928, 2.207, 18.615], [7.803, 5.902, 19.029], [0.684, 3.119, 18.415], [7.778, 3.229, 18.852], [7.729, 0.454, 21.244], [0.727, 5.706, 21.242], [2.012, 2.551, 10.283], [5.991, 0.865, 17.081], [7.728, 1.828, 22.714], [0.729, 0.457, 21.245], [0.625, 8.435, 18.709], [7.73, 5.704, 21.242], [9.481, 7.112, 20.76], [5.978, 8.37, 22.342], [2.479, 9.841, 20.955], [7.266, 8.995, 15.801], [7.58, 0.766, 19.162], [8.286, 4.696, 13.804], [5.994, 7.167, 14.409], [2.147, 3.853, 15.116], [10.082, 3.285, 13.325], [3.261, 8.768, 14.581], [1.835, 9.525, 14.896], [7.424, 6.906, 13.755], [7.404, 4.88, 15.149], [5.912, 8.561, 15.164], [10.033, 0.624, 11.492], [3.044, 9.728, 12.74], [9.535, 2.956, 15.325], [5.664, 9.352, 11.833], [2.066, 3.267, 11.517], [6.129, 6.189, 17.002], [9.986, 2.005, 14.283], [2.422, 1.41, 14.048], [9.619, 0.668, 13.669], [1.885, 7.073, 13.316], [5.954, 3.677, 17.198], [6.152, 5.762, 15.38], [4.469, 6.556, 14.33]]}, "structure_after_r2SCAN": {"cell_angstrom": [10.5, 10.5, 28.0], "elements": "Si O Si O O O O O O Si O O O O Si Si O Si O Si O O O O Si O Si Si O O Si O O Si Si Si O O O Si O Si O O O Si Si Si Si O O O O O O O O O O O Si Si O O Si O O Si O O O O Hf O O O O O O O O O O O Hf Hf Hf O Hf O O O O O Hf Hf O O Hf O Hf O O O Hf O O O O Hf Hf O O Hf O O O O Hf Hf O O Hf Hf O O Hf O O Hf O O O Hf Hf O O O Hf O Hf O Hf O O O Be O O Be Be O Be O Be Be O Be O Be O O O Be Be O Be Be", "tags": "111010101100101011100001100001100000100110101101111001101110001000011100111121222112111212221112212122221211222122212111211211122111122112212222111111111111111111111111", "positions_angstrom": [[4.114, 9.851, 11.525], [10.41, 0.887, 10.078], [1.734, 10.486, 13.503], [9.895, 1.526, 6.156], [6.217, 2.446, 12.216], [2.95, 8.216, 5.434], [0.406, 0.158, 12.617], [3.954, 6.67, 8.859], [8.614, 1.117, 12.002], [8.742, 8.706, 15.051], [7.539, 0.433, 5.388], [5.524, 9.154, 5.359], [1.424, 7.184, 11.83], [8.316, 4.594, 7.8], [6.745, 8.872, 10.689], [4.426, 3.384, 8.682], [3.482, 3.218, 12.556], [7.27, 4.302, 9.023], [1.091, 3.45, 12.692], [0.412, 2.685, 6.699], [1.203, 8.597, 7.345], [1.874, 0.763, 8.324], [1.94, 2.366, 6.283], [7.316, 5.608, 9.986], [8.168, 6.263, 11.179], [10.326, 4.081, 6.134], [7.068, 9.426, 5.829], [8.041, 10.284, 8.429], [0.317, 2.795, 8.328], [5.926, 8.075, 9.572], [2.264, 2.993, 13.774], [9.375, 7.399, 7.38], [2.1, 6.208, 6.928], [9.219, 7.242, 5.762], [4.06, 9.236, 6.089], [2.875, 1.327, 7.134], [2.285, 5.873, 16.924], [3.12, 4.274, 8.354], [8.546, 5.795, 5.437], [7.78, 2.505, 11.63], [7.841, 7.871, 11.302], [1.636, 7.568, 6.156], [9.752, 4.347, 14.479], [5.764, 4.244, 8.329], [7.64, 3.047, 10.073], [4.7, 2.437, 11.647], [8.265, 1.59, 6.265], [4.412, 8.19, 9.056], [0.587, 6.816, 10.546], [4.626, 3.222, 10.273], [7.509, 10.106, 9.948], [0.289, 7.352, 5.229], [3.415, 0.221, 6.09], [9.738, 5.985, 10.971], [3.619, 9.069, 10.198], [9.588, 9.929, 8.093], [7.593, 5.751, 12.616], [4.221, 0.94, 11.364], [8.601, 7.43, 14.155], [7.849, 1.303, 7.843], [10.303, 8.498, 8.143], [2.657, 5.803, 8.403], [1.484, 5.914, 9.52], [7.112, 9.356, 7.461], [8.732, 4.411, 6.256], [4.313, 8.902, 7.64], [8.168, 8.371, 5.228], [1.005, 1.721, 9.319], [9.637, 8.48, 16.434], [0.047, 8.095, 9.686], [4.19, 2.051, 7.779], [7.878, 3.098, 5.763], [4.045, 10.233, 16.991], [4.472, 9.29, 15.19], [0.879, 6.619, 14.434], [8.853, 3.006, 16.571], [0.584, 4.331, 22.577], [3.725, 3.362, 18.197], [4.085, 4.332, 22.577], [0.585, 9.581, 22.577], [9.337, 1.922, 20.568], [4.083, 0.82, 18.876], [4.522, 5.274, 15.01], [7.585, 9.58, 22.576], [7.408, 10.082, 17.374], [4.164, 4.957, 16.979], [6.055, 7.298, 18.504], [4.086, 9.58, 22.577], [2.171, 7.166, 18.473], [5.836, 9.897, 20.757], [5.834, 1.924, 20.568], [9.336, 9.897, 20.756], [7.8, 8.453, 18.488], [3.223, 7.369, 13.792], [0.642, 5.298, 15.666], [2.334, 8.43, 22.148], [4.082, 7.14, 22.515], [8.627, 3.551, 12.538], [9.336, 3.18, 22.15], [9.463, 5.773, 16.872], [4.086, 5.765, 21.047], [7.587, 4.331, 22.578], [7.588, 7.138, 22.518], [4.087, 1.89, 22.524], [9.438, 7.176, 18.329], [2.335, 4.649, 20.759], [2.648, 8.825, 17.422], [9.132, 10.066, 14.402], [9.336, 4.644, 20.755], [5.836, 3.18, 22.151], [9.336, 8.429, 22.148], [9.306, 0.427, 17.166], [0.585, 7.138, 22.521], [4.087, 0.518, 21.052], [2.33, 7.176, 20.564], [4.147, 6.25, 18.766], [0.586, 1.89, 22.523], [2.263, 0.849, 16.869], [7.686, 4.602, 17.079], [0.68, 9.898, 17.118], [2.337, 1.928, 20.569], [5.435, 9.03, 17.853], [9.355, 2.091, 18.381], [2.335, 3.182, 22.152], [0.632, 0.64, 18.903], [0.567, 6.034, 18.994], [2.182, 2.094, 18.465], [5.837, 4.648, 20.759], [5.836, 7.173, 20.565], [5.783, 2.239, 18.424], [7.652, 5.948, 18.848], [0.553, 3.148, 18.185], [7.643, 3.263, 18.696], [7.587, 0.515, 21.05], [0.585, 5.767, 21.048], [1.995, 2.509, 10.301], [5.85, 0.908, 16.884], [7.586, 1.888, 22.519], [0.587, 0.517, 21.051], [0.5, 8.477, 18.522], [7.588, 5.764, 21.048], [9.339, 7.173, 20.566], [5.835, 8.43, 22.147], [2.337, 9.901, 20.76], [7.154, 9.012, 15.612], [7.44, 0.799, 18.967], [8.222, 4.689, 13.7], [5.894, 7.158, 14.226], [2.111, 3.827, 15.119], [10.06, 3.299, 13.25], [3.187, 8.8, 14.378], [1.728, 9.522, 14.813], [7.336, 6.895, 13.607], [7.303, 4.891, 15.007], [5.815, 8.565, 14.961], [9.978, 0.587, 11.415], [3.022, 9.712, 12.746], [9.438, 2.951, 15.202], [5.651, 9.337, 11.837], [2.05, 3.279, 11.499], [5.978, 6.224, 16.809], [9.961, 2.006, 14.193], [2.356, 1.41, 13.976], [9.513, 0.709, 13.532], [1.776, 7.047, 13.281], [5.821, 3.705, 17.024], [6.04, 5.758, 15.211], [4.383, 6.536, 14.149]]}, "run_times": ["melt and quench of 2 cells with the learned potential PET-MAD, 64 runs (168 atoms): 2,757 to 4,748 s each on 4 vCPUs (AMD EPYC, Intel Xeon).", "r²SCAN relaxation, 128 runs (168 atoms): 110 to 756 s each on 16 vCPUs (AMD EPYC, Intel Xeon).", "HSE06 single point, 4 runs (168 atoms): 396 to 638 s each on 16 vCPUs (AMD EPYC, Intel Xeon)."]}